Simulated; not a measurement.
{"formula": "Ni3S2", "space_group": "R32", "property": "sound speeds, the Debye temperature, and rough estimates of the thermal conductivity", "method": {"name": "Christoffel's equation for sound, starting from the crystal as relaxed in r²SCAN+rVV10", "program": "dft", "run_in": "r²SCAN+rVV10", "by_quantity": ["Debye temperature, longitudinal speed of sound, transverse speed of sound: r²SCAN+rVV10, from the elastic constants"], "in_general": "The elastic constants, from strained cells in the ground state's own method, give the speeds and the Debye temperature. Cahill's model gives the conductivity of a glass, and Slack's formula a rough one for the crystal, with no scattering calculated and the anharmonicity guessed from Poisson's ratio. In our test on 51 measured crystals, with r²SCAN's elastic constants, Slack's was typically off by a factor of 2.6, either way. The ground state's own program gives the stresses. Our own scripts fit the elastic constants to them, and apply the published formulas."}, "structure": {"cell": {"a": 5.657, "c": 7.024}, "sites": [["Ni", "9d", 0.7452, 0, 0], ["S", "6c", 0, 0, 0.247]], "relaxed_in": "r²SCAN+rVV10", "starting_structure": "a measured one from the Crystallography Open Database"}, "values": {"longitudinal_sound_speed_of_a_polycrystal_in_km/s": 6.13, "shear_sound_speed_of_a_polycrystal_in_km/s": 3.22, "Debye_mean_of_the_sound_speeds_in_km/s": 3.59, "highest_sound_speed_in_any_direction_in_km/s": 6.31, "lowest_sound_speed_in_any_direction_in_km/s": 2.96, "acoustic_impedance_of_a_polycrystal_in_MRayl": 37.7, "Debye_temperature_from_the_elastic_constants_in_K": 455, "least_lattice_thermal_conductivity_at_300_K_by_Cahill's_model_in_W/(m_K)": 1.08, "lattice_thermal_conductivity_at_300_K_by_Slack's_formula_in_W/(m_K)": null}, "notes_on_the_results": {"notes": ["Sound, from the elastic constants by the DFT code's r²SCAN+rVV10: in a polycrystal 6.13 km/s lengthwise and 3.22 in shear, from a bulk modulus of 146 GPa, a shear modulus of 63.8 GPa and a density of 6.15 g/cm³. Its acoustic impedance is 37.7 MRayl.", "The three waves' speeds in km/s are 6.29, 3.22 and 2.96 along a; 6.30, 3.14 and 3.14 along c. Over all directions they range from 2.96 to 6.31.", "Debye temperature: 455 K, from a mean speed of 3.59 km/s, which is over the single crystal's directions and weights the slowest waves most.", "Cahill's model gives 1.08 W/(m K) at 300 K for the conductivity that its lattice would have as a glass, which is roughly the least that it could have.", "In r²SCAN+rVV10 it is a metal, whose electrons carry and scatter heat, so Slack's estimate is left out."]}, "run_times": {"this_calculation": ["r²SCAN+rVV10 relaxation in a fixed cell for the elastic constants, 4 runs (5 atoms, 17×17×17 k-mesh, 4 steps): 3.4 to 4.8 min each on 16 vCPUs (Intel Xeon), summing to 16 min."]}}